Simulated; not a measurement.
{"formula": "V6MoMn5", "space_group": "Immm", "property": "Bader charges", "method": {"name": "r²SCAN, with Bader's analysis of the density", "program": "our DFT code", "known_error": "In our tests on over 100 crystals, our DFT code's and VASP's mean charges of an element differed by 0.01 e in the median, and by about 0.3 e at most, in perchlorates, where our DFT code's match a calculation with all the electrons."}, "notes": ["Sites are numbered by element in the order of the structure's list, and are given only where an element's atoms differ by 0.05 e or more.", "A Bader charge is not an oxidation state: in a salt it's usually smaller, and in an alloy it also counts how the atoms share the space.", "Our own script averages the atoms' charges, and gives any maximum of the density on a bond between two like atoms of a non-metal or metalloid to those atoms.", "Electrons between the atoms, as in an electride, count as an atom's unless the density has a maximum there.", "The remaining notes are on the crystal's structure and ground state.", "r²SCAN can give a metal moments that are too large, or that the real one lacks, and can choose the wrong order.", "r²SCAN's large moments on V made several metals' volumes over 5% too large in our tests."], "caution": "The crystal's structure or ground state is in some doubt; see the notes after the results.", "structure": {"cell": {"a": 4.221, "b": 6.003, "c": 12.663}, "sites": [["V", "4g", 0, 0.2521, 0], ["V", "8l", 0, 0.2488, 0.3325], ["Mo", "2b", 0, 0.5, 0.5], ["Mn", "2c", 0.5, 0.5, 0], ["Mn", "4i", 0, 0, 0.1695], ["Mn", "4j", 0.5, 0, 0.3335]], "relaxed_in": "r²SCAN", "starting_structure": "a calculated one from the Alexandria database"}, "values": {"mean_charges_e": {"V": 0.62, "Mo": -0.83, "Mn": -0.57}, "charges_of_unlike_sites_e": {"Mn1": -0.56, "Mn2": -0.55, "Mn3": -0.6}, "mean_basin_volumes_Å3": {"V": 11.4, "Mo": 18.3, "Mn": 14.8}}, "ground_state": {"method": "r²SCAN", "program": "our DFT code", "energy_above_hull_meV_per_atom": 15, "magnetic_order": "ferrimagnetic"}, "notes_on_the_results": {"notes": ["The remaining notes are on the crystal's structure and ground state.", "A non-collinear magnetic order, of which none was calculated, is likely to be lower."]}, "run_times": {"this_property": ["Our DFT code, r²SCAN single point with Bader charges (12 atoms, 540 k-points, spin-polarised): 40 s on 16 vCPUs (AMD EPYC)."]}}